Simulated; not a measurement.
{"material": "amorphous SiO₂/largely crystalline HfO₂ with an oxide layer of 75% In and 25% Ca", "family": "dipole layers between amorphous silica and largely crystalline hafnia", "design": {"dopant": "Ca", "codopant": "In", "share": 75}, "added_cations_1e14_per_cm2": {"Ca": 1.81, "In": 5.44}, "method": "Learned potentials made this structure. NEP89 quenched the two films, and PET-MAD relaxed them, and then, with every mass set to 25 u, melted the middle of the stack at 5000 K, held it at 3200 K for 4.5 ps, cooled it to 1400 K in 9 ps and then to 100 K, and relaxed it. r²SCAN in our DFT code at 500 eV (PAW, Γ point, dipole correction) then relaxed it for up to 12 steps, towards 0.12 eV/Å. Atoms tagged 0 stayed where the potentials put them, and those tagged 2 moved as one body. The undoped stacks' and crystalline oxides' values were calculated beforehand in our DFT code, with the same PAW files. A threshold shift is the vacuum step of a blank, which is the same stack with a layer of HfO₂, less this stack's.", "check_against_measurements": {"summary": "This method missed its check against measured shifts twice. At first, against the stack with no layer, only three of La, Al, Y, Mg and Sc had the right sign, where four were asked. The blank was brought in after that, and Ti, Ta, Sr and three lanthanides were tried, the last with Y standing in for them in the melt. Differences between layers were then 0.32 V off (root mean square), where 0.25 was allowed and predicting no change gives 0.44. Against the blank, ten of the 11 shifts were too negative, and two of the three measured as positive weren't reproduced. The most negative shift was about twice the largest reported for it, and for the four new elements with negative measured shifts, differences were no better than predicting none. So the check supports a large change's direction, and not its size. Most measured doses are unknown, and two values are inferred from abstracts. The other elements, and the gap, thickness and energy, are unchecked.", "properties": {"threshold shift": {"bar": "missed, with differences between layers 0.32 V off, where 0.25 was allowed and predicting no change gives 0.44, and two of three measured positive shifts not reproduced", "least_change_taken_as_resolved": "0.75 V"}}}, "limits": "There is no silicon channel, gate metal or fixed charge, and the layer was put at the interface by hand. The potentials have no explicit long-range electrostatics. PET-MAD's energies favour large dipoles more than r²SCAN's do, so it probably exaggerates differences between layers. The slab's free faces can set its gap. The melt's height is fixed by an assumed volume for each oxide, which the added thickness mostly repeats.", "zero_of_the_shifts": "The blank only adds HfO₂ to HfO₂, which should shift nothing, yet its vacuum step lies 0.26 ± 0.05 V from that of the stack with no layer, for an unknown cause. So the zero of these shifts is unsure by about that much, and those from the blank were mostly more negative than the measured ones.", "cells": 127, "threshold_shift_V": {"mean": -0.485, "standard_error": 0.079}, "added_thickness_angstrom": {"mean": 2.266, "standard_error": 0.022}, "slab_gap_r2SCAN_plus_HSE06_opening_eV": {"mean": 3.948, "standard_error": 0.04}, "energy_per_cation_from_crystalline_oxide_eV": {"mean": 0.084, "standard_error": 0.034}, "single_cells_shifts_V": [-0.41, -0.05, 0.33, -0.46, -1.12, 0.82, -0.98, -0.91, -0.14, -1.21, -0.79, -1.26, -2.7, 0.28, -1.1, -0.09, 0.44, -1.3, -0.27, -0.56, -1.48, -0.67, -0.84, -0.65, -0.69, -0.55, 0.71, -0.61, -1.47, -0.54, -0.35, -0.95, -1.07, 0.2, 1.03, -1.05, -1.52, -0.52, 0.15, -0.73, -1.45, 0.94, -1.02, -1.38, -1.26, -0.87, 0.39, 0.29, -0.6, 0.64, -0.87, -0.03, 0.83, -0.59, -0.67, -0.38, -1.38, -2.0, -0.32, -1.28, -0.26, -2.95, 1.07, -1.22, -1.59, -0.18, 0.61, -0.16, -0.86, 0.74, -0.55, 0.92, 1.51, -2.96, 0.47, 0.54, -1.47, -1.12, -0.77, -2.32, -0.8, 0.01, -0.16, -0.07, -1.15, -0.43, -1.26, -0.21, 0.34, -0.5, -0.41, 0.6, -0.14, 1.23, -1.33, 0.86, -0.76, 0.7, -1.09, -1.9, -2.15, -0.88, 1.4, 0.27, -0.37, -0.65, -0.48, -0.08, -0.99, -0.96, 0.74, -1.4, -1.28, 0.22, -1.19, 0.12, -1.0, 0.54, 0.02, 0.48, 0.1, 0.57, -0.94, -2.08, 0.03, 0.13, -0.61], "report": "Means over 127 cells, each ± its standard error. Learned potentials melted, quenched and relaxed them, and r²SCAN relaxed their middles further.\nLeft out: 1 because an atom of the melt reached an outer face.\nThreshold shift from the blank: −0.48 ± 0.08 V. Single cells scatter by 0.89 V, with quartiles of −1.08, −0.55 and +0.14 V.\nThat is a dipole of −0.18 ± 0.03 D for each added cation, counted positive where the hafnia's side is positive.\nFrom the stack with no layer, the shift would be −0.22 ± 0.08 V. The check against measurements didn't settle which zero is better.\nFormal ionic charges on the same atoms, with no electronic screening, would give −1.39 ± 0.29 V from the blank.\nIn 4 of the cells, HSE06 at fixed atoms moves the shift by −0.02 ± 0.01 V. That isn't included.\nNo measured shift was compared for Ca.\nNo measured shift was compared for In.\nCa: effective coordination number 4.9, with Ca–O bonds of 2.35 Å. Of its oxygens, 56% also bind Si and 49% Hf. Its depths have a standard deviation of 2.2 Å.\nIn: effective coordination number 4.6, with In–O bonds of 2.12 Å. Of its oxygens, 45% also bind Si and 59% Hf. Its depths have a standard deviation of 2.0 Å.\nAgainst the stack with no layer, Si–O–Si bridges change by −2.7 ± 0.2 a cell, and oxygens on just one Si by +5.4 ± 0.4. Against the blank, whose HfO₂ itself opens about two bridges, they change by −0.6 ± 0.2 and +1.3 ± 0.4.\nThickness added to the stack with no layer: +2.27 ± 0.02 Å. The melt was held 2.39 Å taller, by an assumed 32.9 Å³ for each added cation with its oxygen, so this thickness mostly repeats an input.\nGap of the whole slab: 3.95 ± 0.04 eV, against 5.09 in the blank. It is r²SCAN's mean of 2.86 eV, plus the 1.09 eV that HSE06 adds in 4 of the cells.\nIn r²SCAN the highest filled state lies 95% on O, with 33% in the two unmelted outer layers. In r²SCAN the lowest empty state lies 55% on O, 34% on In, 5% on Hf, with 5% in the two unmelted outer layers. A state's shares are as our DFT code divides it among the atoms, and another division would give other shares.\nEnergy to take in a cation from CaO (space group 225, relaxed in r²SCAN in VASP) and In₂O₃ (space group 206, relaxed in r²SCAN in VASP): +0.08 ± 0.03 eV. It includes what the fast quench leaves in the glass.\nr²SCAN's root mean square force on the melted atoms was 0.18 eV/Å before it relaxed them. The largest force left in a cell has a median of 0.10 eV/Å, and is at most 3.19.", "run_times": ["melt and quench of 2 cells with the learned potential PET-MAD, 64 runs (163 atoms): 2,152 to 5,158 s each on 4 vCPUs (AMD EPYC, Intel Xeon).", "r²SCAN relaxation in our DFT code, 127 runs (163 atoms): 127 to 1,056 s each on 16 vCPUs (AMD EPYC, Intel Xeon).", "HSE06 single point in our DFT code, 4 runs (163 atoms): 449 to 488 s each on 16 vCPUs (AMD EPYC)."]}